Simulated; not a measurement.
{"formula": "Cr2Cu2As3O", "space_group": "P4/nmm", "property": "band gap", "method": {"name": "HSE06, without phonons or spin–orbit coupling", "program": "dft", "known_error": "In our tests HSE06 left no gap in two magnets that are measured to have one of about 1 eV or more."}, "notes": ["The calculation keeps the crystal's symmetry, so it could miss a gap that needs orbitals or charges to order, or atoms to pair.", "The remaining notes are on the crystal's structure and ground state.", "r²SCAN+rVV10 can give a metal moments that are too large, or that the real one lacks, and can choose the wrong order."], "caution": "The crystal's structure or ground state is in some doubt; see the notes after the results.", "structure": {"origin_choice": 2, "cell": {"a": 3.831, "c": 17.221}, "sites": [["Cr", "2c", 0.25, 0.25, 0.117], ["Cr", "2c", 0.25, 0.25, 0.4734], ["Cu", "4f", 0.75, 0.25, 0.2477], ["As", "2a", 0.75, 0.25, 0], ["As", "2c", 0.25, 0.25, 0.3308], ["As", "2c", 0.25, 0.25, 0.8428], ["O", "2b", 0.75, 0.25, 0.5]], "relaxed_in": "r²SCAN+rVV10", "starting_structure": "a calculated one, made by putting other elements into a structure from the Materials Project or the Crystallography Open Database and relaxing it with the learned potential PET-OMat"}, "values": {"band_gap_eV": 0.0}, "ground_state": {"method": "r²SCAN+rVV10", "program": "dft", "energy_above_hull_meV_per_atom": 224, "band_gap_eV": 0.0, "magnetic_order": "antiferromagnetic"}, "notes_on_the_results": {"notes": ["The remaining notes are on the crystal's structure and ground state.", "The crystal's relaxation moved far from the starting structure.", "The crystal's strongest bonds, judged by their lengths, formed layers before its relaxation, and now form a three-dimensional network."]}, "run_times": {"this_property": ["HSE06 single point with band energies, 2 runs (32 atoms, 25 k-points, bands at 11 k-points, spin-polarised): 59 to 85 s each on 32 vCPUs (AMD EPYC).", "PBEsol+U single point, 2 runs (32 atoms, 16 k-points, spin-polarised): 15 to 17 s each on 4 vCPUs (AMD EPYC).", "PBEsol+U search for the lowest filling of the orbitals (32 atoms, 16 k-points, spin-polarised, light settings): 1.7 min on 4 vCPUs (AMD EPYC).", "Together these used 86 vCPU-minutes."]}}